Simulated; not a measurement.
{"formula": "Hg2CdSe2S", "space_group": "Cmc2_1", "property": "Seebeck coefficient against doping and temperature", "of": {"carriers": "holes"}, "method": {"name": "Boltzmann equation at a constant relaxation time, on HSE06's bands with spin–orbit coupling, as our own script fitted them to its levels and r²SCAN's", "program": "The DFT code and BoltzTraP2 26.3.1", "known_error": "In our tests on five undoped semimetals at 300 K, it had the wrong sign in two, and missed the measured coefficients by 8 to 79 μV/K, while it gave another, Fe₂VAl, a false gap of about 1 eV. In later tests with the DFT code on ScAs and WSi₂, whose bands overlap by over 1 eV, it had the right signs, and missed their small coefficients by up to 7 μV/K. In our tests on 16 doped crystals with gaps under 1 eV in r²SCAN, it missed 66 measured coefficients by 20 μV/K in the median, and nine in ten by under 70."}, "notes": ["BoltzTraP2 interpolated the bands from 128 k-points that symmetry leaves distinct, and misses further points near the edges by about 3 meV.", "The undoped values hang on the gap, and the coefficient above all on the assumption that electrons and holes have the same relaxation time. At 300 and 600 K they hold only for a perfect crystal, since a real one's defects can outnumber so few carriers. At 300 K the coefficient can be tens of μV/K off, since the sums count no state over 18 kT from the Fermi level.", "Each mass is that of one parabolic band with as many holes and the same conductivity or Seebeck coefficient. Those are of the holes alone, and count the undoped crystal's own among them.", "The values without an axis are for grains of all orientations side by side.", "While one sign of carrier conducts, the coefficient depends on how the relaxation time changes with energy, and not on its length. The second set of values has scattering in proportion to the density of states, which in doped crystals missed measurements by more, nearly always falling short, and sometimes had the wrong sign.", "Doping only moves the Fermi level in the static crystal's bands, which is crude at 10²¹ per cm³. Phonon drag and polarons are left out, and whether the crystal can be so doped or so heated isn't calculated."], "caution": "Some of these results are doubtful; see the notes after them.", "structure": {"cell": {"a": 12.823, "b": 7.397, "c": 6.99}, "sites": [["Hg", "8b", 0.1622, 0.1732, 0], ["Cd", "4a", 0, 0.3433, 0.4815], ["Se", "8b", 0.1637, 0.1685, 0.618], ["S", "4a", 0, 0.3398, 0.1191]], "relaxed_in": "r²SCAN+rVV10", "starting_structure": "a calculated one from the Alexandria database"}, "values": {"net_doping_per_cm3": [1e+18, 1e+19, 1e+20, 1e+21], "seebeck_coefficient_microvolt_per_K": {"300 K": [487, 297, 131, 48], "600 K": [563, 402, 216, 89], "900 K": [-94, 430, 277, 122]}, "seebeck_coefficient_with_scattering_by_density_of_states_microvolt_per_K": {"300 K": [366, 190, 82, 19], "600 K": [-216, 294, 144, 39], "900 K": [-332, -248, 174, 61]}, "seebeck_coefficient_by_axis_microvolt_per_K": {"a": {"300 K": [466, 279, 125, 45], "600 K": [554, 391, 209, 84], "900 K": [-90, 421, 268, 114]}, "b": {"300 K": [492, 301, 132, 46], "600 K": [565, 402, 216, 87], "900 K": [-83, 431, 275, 119]}, "c": {"300 K": [515, 319, 136, 51], "600 K": [571, 414, 225, 97], "900 K": [-108, 440, 289, 134]}}, "conductivity_over_relaxation_time_1e18_per_ohm_m_s": {"300 K": [0.033, 0.32, 3.0, 25], "600 K": [0.03, 0.29, 2.8, 25], "900 K": [0.11, 0.28, 2.7, 24]}, "conductivity_over_relaxation_time_by_axis_1e18_per_ohm_m_s": {"a": {"300 K": [0.041, 0.38, 3.2, 25], "600 K": [0.033, 0.32, 3.0, 24], "900 K": [0.12, 0.29, 2.7, 23]}, "b": {"300 K": [0.033, 0.33, 3.1, 26], "600 K": [0.031, 0.3, 2.9, 26], "900 K": [0.11, 0.29, 2.8, 25]}, "c": {"300 K": [0.025, 0.25, 2.7, 25], "600 K": [0.027, 0.26, 2.6, 25], "900 K": [0.11, 0.27, 2.5, 25]}}, "undoped_seebeck_coefficient_microvolt_per_K": {"300 K": -796, "600 K": -392, "900 K": -261}, "undoped_seebeck_coefficient_with_scattering_by_density_of_states_microvolt_per_K": {"300 K": -889, "600 K": -425, "900 K": -272}, "undoped_seebeck_coefficient_by_axis_microvolt_per_K": {"a": {"300 K": -765, "600 K": -385, "900 K": -259}, "b": {"300 K": -794, "600 K": -387, "900 K": -256}, "c": {"300 K": -830, "600 K": -404, "900 K": -268}}, "undoped_conductivity_over_relaxation_time_1e18_per_ohm_m_s": {"300 K": 3.1e-05, "600 K": 0.018, "900 K": 0.19}, "undoped_conductivity_over_relaxation_time_by_axis_1e18_per_ohm_m_s": {"a": {"300 K": 3.2e-05, "600 K": 0.019, "900 K": 0.19}, "b": {"300 K": 3.1e-05, "600 K": 0.018, "900 K": 0.19}, "c": {"300 K": 3e-05, "600 K": 0.018, "900 K": 0.19}}, "undoped_carriers_of_each_sign_per_cm3": {"300 K": 68000000000000.0, "600 K": 4.6e+16, "900 K": 5.6e+17}, "fermi_level_below_the_valence_band_top_eV": {"300 K": [-0.07, -0.01, 0.08, 0.29], "600 K": [-0.22, -0.1, 0.04, 0.28], "900 K": [-0.37, -0.2, -0.01, 0.26]}, "conductivity_mass_in_electron_masses": {"300 K": [0.85, 0.88, 0.94, 1.1], "600 K": [0.96, 0.96, 0.99, 1.1], "900 K": [1.0, 1.0, 1.0, 1.2]}, "seebeck_mass_in_electron_masses": {"300 K": [0.95, 0.99, 1.1, 1.6], "600 K": [1.1, 1.1, 1.2, 1.6], "900 K": [1.3, 1.3, 1.3, 1.5]}, "highest_power_factor_over_relaxation_time_1e10_W_per_m_K2_s": {"300 K": 5.7, "600 K": 20, "900 K": 37}, "doping_at_that_power_factor_per_cm3": {"300 K": 1e+21, "600 K": 1e+21, "900 K": 1e+21}, "seebeck_coefficient_at_that_power_factor_microvolt_per_K": {"300 K": 48, "600 K": 89, "900 K": 122}, "with_a_coefficient_of_at_least_100_microvolt_per_K": {"highest_power_factor_over_relaxation_time_1e10_W_per_m_K2_s": {"300 K": 5.1, "600 K": 19}, "doping_at_that_power_factor_per_cm3": {"300 K": 1e+20, "600 K": 7e+20}, "seebeck_coefficient_at_that_power_factor_microvolt_per_K": {"300 K": 131, "600 K": 101}}, "gap_of_these_bands_eV": 0.54}, "ground_state": {"method": "r²SCAN+rVV10", "program": "dft", "energy_above_hull_meV_per_atom": 39, "magnetic_order": "none"}, "notes_on_the_results": {"notes": ["The bands are r²SCAN's, corrected by a fit to HSE06's own levels at 50 k-points. Near the edges the fit misses a point that is left out of it by about 8 meV, on average.", "The bands have a gap of 0.54 eV, against a gap of 0.08 eV in r²SCAN with spin–orbit coupling.", "Within 0.3 eV of their top, the valence bands have maxima at Γ (one valley), at Γ (one valley, 0.04 eV lower) and at Γ (one valley, 0.27 eV lower). Near the valence band's top the fit misses one of HSE06's own levels by 34 meV, so a valley there may be only the fit's, and the holes' masses and coefficients may be well off.", "The undoped crystal's own electrons and holes change the coefficient by 10 μV/K or more up to 10¹⁸ per cm³ at 600 K and up to 10¹⁹ at 900 K, and the second set's often at heavier doping and lower temperature too. Those values, of which some even have their sign reversed, hang on the gap, and on giving electrons and holes the same relaxation time.", "The highest power factor is sought among the dopings of 10¹⁷ to 10²¹ per cm³ that give the coefficient the carriers' own sign, and leave the Fermi level within 0.5 eV of the gap. At 300, 600 and 900 K it is still rising at one of those limits. At 300 and 600 K its coefficient is under 100 μV/K in size, so the carriers' own conduction of heat would leave a poor thermoelectric.", "The remaining notes are on the crystal's structure and ground state.", "In r²SCAN+rVV10, a gap as narrow as this crystal's is often half the real one, or less."]}, "run_times": {"this_property": ["r²SCAN single point, 2 runs (12 atoms): 12 s (36 k-points) and 32 s (120 k-points) on 4 vCPUs (AMD EPYC).", "r²SCAN single point with band energies (12 atoms, 72 k-points, bands at 84 k-points): 37 s on 16 vCPUs (Intel Xeon).", "r²SCAN single point with band energies, 2 runs (12 atoms, 72 k-points, bands at 4 k-points): 15 to 23 s each on 4 vCPUs (AMD EPYC).", "r²SCAN+SOC single point with band energies, 7 runs (12 atoms, 72 k-points): from 23 s (bands at 4 k-points) to 61 s (bands at 62 k-points) on 16 vCPUs, summing to 4.2 min.", "Gaussian-process model of a hybrid's correction to the bands, 4 runs: 1 to 2 s each on 4 vCPUs (Intel Xeon), summing to 6 s.", "HSE06+SOC single point with band energies, 7 runs (12 atoms, 3×3×3 k-mesh, bands at 6 k-points, light settings): 86 s to 2.2 min each on 32 vCPUs (AMD EPYC), summing to 14 min.", "BoltzTraP2, band interpolation and Boltzmann transport (12 atoms, 12 bands, 128 irreducible k-points): 6 s on 4 vCPUs (Intel Xeon).", "BoltzTraP2, band interpolation and search for valleys (12 atoms, 12 bands, 128 irreducible k-points): 6 s on 4 vCPUs (Intel Xeon).", "Together these used 8.8 vCPU-hours."]}}